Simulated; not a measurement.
{"series": "Permittivity and gap: perovskite CaTiO₃ with 2 La for Ca in 8 formula units, made neutral, with its cations in a quasi-random order, stress-free", "what_changes": "what makes it neutral", "about": "These values are gathered from the members' own records, and the series may have further members that aren't given here. A pair of members is compared in the methods that have both. The methods disagree on it if two put it in opposite orders, each by more than any stated margin, and it's otherwise too close to tell if one is within that margin. Signs are counted likewise. A percentage is null where the mean size is within the margin. Agreement between methods doesn't show that they're right.", "quantities": [{"quantity": "1000 over the mean static permittivity", "methods_and_checks": ["DFT in VASP at 0 K, in small ordered cells, from structures that the learned potential PET-MAD proposed. Each functional has its own relaxations. A ferroelectric cell's permittivity is that of one frozen domain. So a dopant or strain that makes it more polar can lower it here, and yet raise it at room temperature, by bringing the Curie point nearer. No such permittivity has a check against measurements. Of the checks against measurements that bear on such cells, r²SCAN+rVV10 passed 2 and missed 3, as the members' records say. It missed the check of changes with doping and alloying. A doped cell is one arrangement in one shape of cell, either of which can decide the sign of a change. Undoped CaTiO₃'s permittivity in r²SCAN+rVV10 is about 290 to 590 along its axes, against a measured 170 at room temperature (quoted by Železný and others)."], "agreement": {"margin": 0.4, "all methods": {"on_each_pair's_order": {"agree": 2, "disagree": 1}}, "LDA against r²SCAN+rVV10": {"on_each_pair's_order": {"agree": 2, "disagree": 1}, "mean_difference": 0.967, "mean_absolute_difference_as_percent_of_the_mean_size": 41.8}}}, {"quantity": "the permittivity between fields of ±1 MV/cm along the most polarisable axis", "methods_and_checks": ["DFT in VASP at 0 K, in small ordered cells, from structures that the learned potential PET-MAD proposed. Each functional has its own relaxations. Of the checks against measurements that bear on such cells, r²SCAN+rVV10 passed none and missed 1, as the members' records say. A doped cell is one arrangement in one shape of cell, either of which can decide the sign of a change."], "agreement": {"margin": 4.5, "all methods": {"on_each_pair's_order": {"agree": 3, "disagree": 0}}, "LDA against r²SCAN+rVV10": {"on_each_pair's_order": {"agree": 3, "disagree": 0}, "mean_difference": -21.0, "mean_absolute_difference_as_percent_of_the_mean_size": 16.6}}}, {"quantity": "the gap, in eV", "methods_and_checks": ["DFT in VASP at 0 K, in small ordered cells, from structures that the learned potential PET-MAD proposed. Each functional has its own relaxations, but for the hybrids and any G₀W₀, which are on the r²SCAN+rVV10 structures. Of the checks against measurements that bear on such cells, HSE06 passed 1 and missed none, as the members' records say. A doped cell is one arrangement in one shape of cell, either of which can decide the sign of a change."], "agreement": {"margin": 0.02, "all methods": {"on_each_pair's_order": {"agree": 3, "disagree": 0}}, "LDA against r²SCAN+rVV10": {"on_each_pair's_order": {"agree": 3, "disagree": 0}, "mean_difference": -0.43, "mean_absolute_difference_as_percent_of_the_mean_size": 16.4}, "HSE06 against r²SCAN+rVV10": {"on_each_pair's_order": {"agree": 3, "disagree": 0}, "mean_difference": 1.16, "mean_absolute_difference_as_percent_of_the_mean_size": 44.3}, "dielectric-dependent hybrid against r²SCAN+rVV10": {"on_each_pair's_order": {"agree": 3, "disagree": 0}, "mean_difference": 1.22, "mean_absolute_difference_as_percent_of_the_mean_size": 46.5}}}]}